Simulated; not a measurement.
{"formula": "Dy3Cu4Si4", "space_group": "Immm", "property": "optical response and colour of a metal", "method": {"name": "r²SCAN", "program": "our DFT code", "known_error": "In our tests on 21 metals, its reflectance near 633 nm missed the measured one by 4 percentage points in the median, but by 19 to 28 in copper, TiN and AuAl₂, and in an earlier test by 38 in VN."}, "notes": ["The spectrum is that of independent particles, without local fields or spin–orbit coupling. The free electrons' damping isn't calculated, but taken as 0.1 eV. The transitions between bands are smeared by 0.1 eV, and their lifetimes, which would smooth peaks and dips, are left out.", "A reflectance is a flat surface's at normal incidence, and the colour is that of its mirror reflection in daylight. They and ε are means over polarisations. The film is free-standing and has that mean ε, and the sunlight is AM1.5G. The sphere is far smaller than the wavelength, and a value for a range is a mean over photon energy. The dip is the lowest clear local minimum from 390 to 750 nm, and its place is only rough.", "r²SCAN puts the filled d bands of Cu too high, so any transitions from them begin too low, in a true metal by some tenths of an eV. The 4f electrons of Dy are held in the core, so every transition from or to them is missing.", "The lowest plasmon is taken as the first energy at which ε₁ rises through zero with an ε₂ under 2, or under 5 if that zero is sharp. The strongest peak of energy loss can lie far higher. Over 8 eV ε₁ often grazes zero, so the plasmon can be many eV wide, and another zero could have counted. Its energy hasn't been tested against measurement.", "The remaining notes are on the crystal's structure and ground state.", "Dy is calculated as trivalent, with its 4f electrons held in the core, so their moment and levels are left out. Its PAW file is pslibrary's, regenerated with an added f projector that was set by agreement with VASP."], "values": {"unscreened_plasma_energy_of_free_electrons_eV": 3.17, "least_unscreened_plasma_energy_over_polarisations_eV": 2.44, "polarisation_of_plasmon_and_onset": "along a", "lowest_plasmon_eV": 16.06, "interband_onset_eV": null, "reflectance_percent": {"450 nm": 47, "550 nm": 45, "633 nm": 50, "650 nm": 50}, "permittivity_at_633_nm": {"ε1": 5.6, "ε2": 19}, "dip_in_reflectance": {"wavelength_nm": 540, "reflectance_percent": 45}, "interband_ε2": {"0.5 eV": 36, "0.75 eV": 18, "1 eV": 16, "1.25 eV": 16, "1.5 eV": 18, "2 eV": 18, "3 eV": 17, "5 eV": 10}, "colour_CIELAB": {"L*": 74, "a*": 3, "b*": -1, "C*": 3}, "sunlight_absorbed_by_an_opaque_piece_percent": 51, "daylight_through_a_10_nm_film_percent": 26, "width_of_hyperbolic_range_eV": 0.0, "absorption_of_a_small_sphere_in_water_um2_per_um3": {"400 to 700 nm": 12, "700 to 1350 nm": 4.9}, "mean_interband_ε2_from_800_to_2500_nm": 19}, "structure": {"cell": {"a": 4.118, "b": 6.505, "c": 13.631}, "sites": [["Dy", "2a", 0, 0, 0], ["Dy", "4j", 0.5, 0, 0.3696], ["Cu", "8l", 0, 0.31, 0.3313], ["Si", "4h", 0, 0.1845, 0.5], ["Si", "4i", 0, 0, 0.216]], "relaxed_in": "r²SCAN", "starting_structure": "a calculated one from the Materials Project"}, "ground_state": {"method": "r²SCAN", "program": "our DFT code", "energy_above_hull_meV_per_atom": 6, "magnetic_order_without_4f_moments": "none"}, "notes_on_the_results": {"notes": ["The free electrons' plasma energy is 3.17 eV (3.9 along a, 3.0 along b and 2.4 along c). The plasmon is given for light polarised along a, where the crystal conducts best. That polarisation's ε₁ first rises through zero at 1.04 eV, but with an ε₂ of 17 that is too damped to count as a plasmon. The lowest zero that is sharp, or has little loss, is the plasmon at 16.06 eV.", "Up to 8 eV, the mean ε₂ of the transitions between bands has a local peak of 22 at 1.7 eV. For light polarised along a, the ε₂ of the transitions between bands is already over 1 at 0.3 eV, the lowest energy that is looked at, so no onset is given. A clear window, in which it stays under 1 just above the plasmon, is looked for only where the plasmon lies under 5 eV.", "At 633 nm, depending on the polarisation, it reflects 52% along a, 48% along b and 49% along c, a contrast of 4 points.", "The absorption of a small sphere of it in water has no strong, clear peak between 0.5 and 5 eV, but rises to 51 μm² per μm³ by 5 eV. The sphere's plasmon needs ε₁ near −3.5 and a small ε₂.", "From 0.45 eV to 1.04 eV, ε₁ is negative for one polarisation and positive for another, and that is the widest of several such stretches. But to count as hyperbolic it has to be larger in size than ε₂ in both, and no such range is 0.05 eV wide. Within that stretch it comes nearest at 0.74 eV, where ε is −13 + 24i along a, −5.8 + 21i along b and 11 + 19i along c."]}, "run_times": {"this_property": ["Our DFT code, r²SCAN single point with independent-particle optics (11 atoms, 432 k-points, 70 empty bands): 21 min on 4 vCPUs (AMD EPYC)."]}}